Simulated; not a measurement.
{"property": "capture of carriers at a defect's level", "host": "bixbyite In₂O₃", "formula": "In2O3", "space_group": "Ia-3", "defect": "Zn on a site of In next to a vacancy of In", "symbol": "Zn_In–v_In", "level": "(+1/0)", "lies_on": "site 1 of In's 2 kinds (6 O at a mean 2.18 Å in the crystal) and site 2 of In's 2 kinds (6 O at a mean 2.19 Å in the crystal)", "series": ["Capture at the levels of Zn_In–v_In in bixbyite In₂O₃", "Capture at the (+1/0) level of Zn_In in bixbyite In₂O₃, alone and with a neighbouring defect", "Capture at the (+1/0) level of v_In in bixbyite In₂O₃, alone and with a neighbouring defect"], "method": "Every value is calculated by DFT, and not measured, in our plane-wave PAW DFT code. Each is under its method's name: the screened hybrid HSE06; DD-r²SCAN, which is r²SCAN with a share of 1/ε∞ = 0.232 of unscreened exact exchange; the middle-range hybrid HISS; or plain r²SCAN, whose gap is too narrow. The cell has 160 sites, on r²SCAN's lattice, with one mean-value k-point and smooth cutoffs centred on 510 eV (HSE06 and HISS) and 540 eV (DD-r²SCAN and r²SCAN). Each charge's start came from a search of many sites, shapes and spins in r²SCAN and HSE06, on an earlier build. HSE06 relaxed those starts. To find two states that a downhill path joins, one charge's structure is then given the other charge and relaxed. Each method relaxed both states at those spins, and followed each along the line through the minima, with closed shells kept unpolarised. Lower electronic states were searched for at both minima's structures, and not at the other points. The points take a looser SCF tolerance than the default, which moved a test's energy by under 0.2 meV. Where the carrier leaves its orbital on the defect, the difference of the two curves is extended as a straight line. Levels have Kumagai and Oba's correction (Phys. Rev. B 89, 195205), and count from that method's own band edges. The ions beyond the cell are added, as a second vibration that a point charge displaces, to the relaxation energies, Huang–Rhys factors, light, barriers and cross-sections. Cross-sections follow Alkauskas, Yan and Van de Walle (Phys. Rev. B 90, 075202), on each method's anharmonic curves. All take HSE06's electron–phonon coupling with the bands within 26 meV of the edge, uncorrected for the cell's charge, and a point charge's Sommerfeld factor at HSE06's harmonic mean mass. That analysis is by our own code. There is no spin–orbit coupling, dispersion term, vibrational entropy or narrowing of the gap by vibrations.", "lab_check": {"result": "This kind missed most of the marks that were set before it was compared with measurements. Only its levels passed. The figures are HSE06's, mostly for Si, Ge and GaN, and no gate oxide or silicon nitride was checked.", "levels": "Passed in HSE06 and DD-r²SCAN, and missed in the other two. 55 of 57 were found, and missed by 0.13 eV on average (10% of the gap), and by up to 0.67. DD-r²SCAN's missed by 0.13, HISS's by 0.18 and r²SCAN's by 0.28. Differences within a host missed by 0.14 eV, which is 90% of their mean size, though those over 0.2 eV had the right sign in 93% of pairs. The only three in oxides (Ga₂O₃ and ZnO) were all about 0.4 eV too shallow (34 to 71% of their depth). HSE06's gaps of GaN and AlN are 8% too narrow, and the other hybrids' 5 to 16% too wide. Oxides' gaps may be further off.", "relaxation_energies": "Missed. 20 were too large by 0.17 eV on average (53% of the measured mean), as an offset and not a factor, and the other hybrids' were larger still. In GaN about 0.07 eV of that comes from how the measured ones are defined. Changes within a host were good to 28%, and those over 0.1 eV had the right sign in 96% of pairs. Ten phonon energies were 37% too low, largely as they leave out the ions beyond the cell.", "light": "Missed. All 16 energies were too low, by 0.45 eV on average (17%; DD-r²SCAN's missed by 12% and HISS's by 11%) and by up to 1.3 in ZnO, though changes over 0.2 eV within a host all had the right sign. Ten widths in GaN were within 11% on average, but their order was unreliable.", "cross_sections": "Missed badly. 30 of 44 got a value. The 16 that release under three times their relaxation energy were off by a median factor of 10, and by up to 10⁵. The other 14 were off by a median factor of about 6,000, and by up to 10¹⁰ or more, nearly all too low, as were all 7 at attractive centres.", "barriers": "Missed. The cross-sections' own had a value for only 11, which missed by 0.02 eV on average, or as much as their size. Of the 16 classical barriers on the curves, 8 were under 0.1 eV, and the rest were 0.12 to 2.3 eV. So a high barrier or a small cross-section here doesn't show that the real capture is slow."}, "known_error": "A random sample, of 69 levels of 25 defects, was repeated in HSE06 in a cell about twice as large, at one k-point. In gaps over 2 eV the levels moved by 0.3% of the gap on average, the relaxation energies by 1.5% of their mean and the barriers by 5% of theirs. In narrower gaps those were 1.3%, 7% and 27%, the last mostly in a few cases. Cross-sections typically moved under twofold, but at worst by over 10⁵ (in Ge). By the later, fuller set of those repeats, about one in nine distances between the minima, and one in seven Huang–Rhys factors, moved by 10% or more. Searching 26 crossings in all coordinates changed their barriers by about 20% of their mean, and lowered 5 by over 0.1 eV. In a small cell, VASP's HSE06 repeated 172 sums of the two relaxation energies to 0.3% of their mean in the wider gaps, and to 0.5% in the narrower. In one more it ended in another electronic state, and was 55% higher. A barrier that rests on an extended curve is rough. Searching 61 defects again, with three times the random moves, found a lower state at 7 of their 183 stable charges (4%).", "definitions": "Q is the mass-weighted distance along the straight line from the higher charge's minimum (x = 0) to the lower's (x = 1). A charge's relaxation energy is its energy at the other's structure above its own minimum. Its phonon energy is from the cell's curvature along Q about that minimum, and its Huang–Rhys factor counts the phonons in its relaxation. A barrier on the curves is the least classical energy at which the two states meet, with the carrier at its band's edge. Tunnelling or a crossing off the line can make a real activation energy far lower, and a repulsive centre's field adds to it. Marcus's is (released − λ)²/4λ, for the mean relaxation energy λ, where the two are within twofold. A capture is inverted if it releases more than the final charge's relaxation energy. Light's energies are vertical ones, between the level and that band's edge. They're given where they lie in the gap and both charges keep the carrier on the defect, and don't show that it glows. A width is at half height, for a Gaussian. It takes one vibration along the line for all those in the cell, and so is narrower than they would give wherever soft and stiff ones both take part. A cross-section is for direct capture by many phonons alone, into one final structure, and is the coefficient over √(3kT/m), with the density-of-states mass. It leaves out capture through excited or hydrogen-like states, other vibrations, Auger capture and light, so a real one can be far larger. The carrier is taken to be in its band, though many oxides trap holes by themselves. A host's atom between the sites, with an empty site beside it, has sometimes just swung aside by about 1 Å, with its bonds whole. A small v is a vacancy.", "notes_with_values_in_HSE06_unless_they_name_another_method": ["In this host HSE06 traps a hole with no defect, about 0.12 eV from its band's edge. So a defect binds one only by as much as its level is deeper than that.", "Some of these results are doubtful; see the notes after them."], "band_gap_eV": {"HSE06": 2.6, "DD-r²SCAN": 3.52, "HISS": 3.55, "r²SCAN": 1.67}, "level_above_valence_band_eV": {"HSE06": 0.77, "DD-r²SCAN": 1.34, "HISS": 1.29, "r²SCAN": 0.26}, "distance_between_the_minima_u½Å": {"HSE06": 2.9, "DD-r²SCAN": 3.03, "HISS": 3.12, "r²SCAN": 1.97}, "longest_move_of_an_atom_Å": {"HSE06": 0.16, "DD-r²SCAN": 0.17, "HISS": 0.17, "r²SCAN": 0.36}, "part_of_each_relaxation_energy_from_ions_beyond_the_cell_eV": 0.22, "states": [{"charge": 1, "net_spin_μB": 3, "structure_in_HSE06": "One Zn lies on a 6-fold site of In, with 5 O at 1.99 to 2.22 Å. A 6-fold site of In is empty, 4.12 Å from the Zn. Of the host's other atoms, these have drawn together: O–O from 2.96 to 1.19 Å. Of the host's other atoms, these have drawn apart: In–O from 2.18 to 2.93 Å, In–O from 2.23 to 3.04 Å, In–O from 2.21 to 2.90 Å, O–In from 2.23 to 3.02 Å and O–In from 2.21 to 2.89 Å.", "relaxation_energy_eV": {"HSE06": 0.76, "DD-r²SCAN": 1.01, "HISS": 1.18, "r²SCAN": 0.37}, "phonon_energy_meV": {"HSE06": 27, "DD-r²SCAN": 27, "HISS": 28, "r²SCAN": 25}, "Huang_Rhys_factor": {"HSE06": 24.0, "DD-r²SCAN": 32.0, "HISS": 37.0, "r²SCAN": 9.3}}, {"charge": 0, "net_spin_μB": 2, "structure_in_HSE06": "One Zn lies on a 6-fold site of In, with 5 O at 1.99 to 2.22 Å. A 6-fold site of In is empty, 4.12 Å from the Zn. Of the host's other atoms, these have drawn together: O–O from 2.96 to 1.19 Å. Of the host's other atoms, these have drawn apart: In–O from 2.18 to 2.93 Å, In–O from 2.23 to 3.04 Å, In–O from 2.21 to 2.94 Å, O–In from 2.23 to 3.01 Å and O–In from 2.21 to 2.88 Å.", "relaxation_energy_eV": {"HSE06": 1.08, "DD-r²SCAN": 1.17, "HISS": 1.26, "r²SCAN": 0.43}, "phonon_energy_meV": {"HSE06": 31, "DD-r²SCAN": 31, "HISS": 31, "r²SCAN": 27}, "Huang_Rhys_factor": {"HSE06": 31.0, "DD-r²SCAN": 34.0, "HISS": 36.0, "r²SCAN": 11.0}}], "electron_capture": {"reaction": "Zn_In–v_In(+1) + e⁻ → Zn_In–v_In(0)", "centre": "attractive", "energy_released_eV": {"HSE06": 1.84, "DD-r²SCAN": 2.18, "HISS": 2.25, "r²SCAN": 1.41}, "barrier_rests_on_an_extended_curve_in": "DD-r²SCAN and r²SCAN", "Marcus's_barrier_eV": {"HSE06": 0.23, "DD-r²SCAN": 0.28, "HISS": 0.22, "r²SCAN": 0.63}, "emitted_light_eV": {"HSE06": 0.76, "DD-r²SCAN": 1.02, "HISS": 1.0, "r²SCAN": 0.98}, "its_width_at_0_K_eV": {"HSE06": 0.47, "DD-r²SCAN": 0.48, "HISS": 0.5, "r²SCAN": 0.32}, "absorbed_light_that_frees_the_carrier_eV": {"HSE06": 2.6, "DD-r²SCAN": 3.19, "HISS": 3.43}, "doubts_on_the_cross_section": "With the coupling at Zn_In–v_In(0) instead, HSE06 gives 5e-19 cm², though that coupling may be another orbital's. An attractive centre often captures much faster through its hydrogen-like states.", "direct_multiphonon_cross_section_at_300_K_cm²": {"HSE06": 5.4e-16, "DD-r²SCAN": 5.9e-17, "HISS": 9.4e-17}, "its_range_among_the_hybrids_in_decades": 1.0, "in_HSE06": {"coupling_eV_per_u½Å": 0.058, "coupling_taken_at": "Zn_In–v_In(+1)", "Sommerfeld_factor_at_300_K": 7.3, "coefficient_at_300_K_cm³_per_s": 1.4e-08, "cross_section_cm²": {"150 K": 2.3e-16, "450 K": 9.6e-16}, "its_activation_energy_near_300_K_eV": 0.04}}, "hole_capture": {"reaction": "Zn_In–v_In(0) + h⁺ → Zn_In–v_In(+1)", "centre": "neutral", "energy_released_eV": {"HSE06": 0.77, "DD-r²SCAN": 1.34, "HISS": 1.29, "r²SCAN": 0.26}, "barrier_rests_on_an_extended_curve_in": "HSE06, DD-r²SCAN and HISS", "barrier_on_the_curves_eV": {"HSE06": 0.0, "DD-r²SCAN": 0.02, "HISS": 0.0, "r²SCAN": 0.01}, "Marcus's_barrier_eV": {"HSE06": 0.01, "DD-r²SCAN": 0.01, "HISS": 0.0, "r²SCAN": 0.01}, "emitted_light_eV": {"DD-r²SCAN": 0.33, "HISS": 0.11}, "absorbed_light_that_frees_the_carrier_eV": {"HSE06": 1.85, "DD-r²SCAN": 2.5, "HISS": 2.55, "r²SCAN": 0.69}, "doubts_on_the_cross_section": "A value over 8.5e-15 cm² passes what s-wave scattering allows at 300 K, so it only shows that the capture is very fast.", "direct_multiphonon_cross_section_at_300_K_cm²": {"HSE06": 1.3e-14, "DD-r²SCAN": 7.7e-15, "HISS": 1.2e-14}, "its_range_among_the_hybrids_in_decades": 0.2, "in_HSE06": {"coupling_eV_per_u½Å": 0.015, "coupling_taken_at": "Zn_In–v_In(+1)", "Sommerfeld_factor_at_300_K": 1.0, "coefficient_at_300_K_cm³_per_s": 6.6e-08, "cross_section_cm²": {"150 K": 2.1e-14, "450 K": 8.9e-15}, "its_activation_energy_near_300_K_eV": -0.02}}, "agreement_between_methods": {"the_level_lies": {"in the gap's lower half": "HSE06, DD-r²SCAN, HISS and r²SCAN"}, "the_lower_barrier_on_the_curves_is": {"the hole's": "HSE06, DD-r²SCAN, HISS and r²SCAN"}, "the_electron's_capture_is": {"inverted": "HSE06, DD-r²SCAN, HISS and r²SCAN"}, "the_hole's_capture_is": {"inverted": "HSE06, DD-r²SCAN and HISS", "not inverted": "r²SCAN"}, "range_of_λ_among_the_hybrids_as_percent_of_its_mean": 28}, "atoms_in_HSE06": {"orbital_that_takes_the_carrier": "By Löwdin's projections at x = 0.5 and one k-point, which can make like atoms differ, it has 72% on O11 (mostly p) and 7% on O8 (mostly p), and 3% on the half of the atoms that is furthest from the defect.", "bonds_and_near_distances_that_change_most_Å_from_+1_to_0": ["O11–In1 2.279 → 2.110", "O11–In3 2.175 → 2.047", "O8–O9 3.977 → 4.091", "In2–O11 2.182 → 2.070", "O8–O11 2.960 → 3.065", "In2–O16 2.135 → 2.222", "O15–In1 2.128 → 2.194", "O12–In3 2.185 → 2.247", "O8–O2 3.554 → 3.614"], "shortest_distances_between_a_vacancy's_neighbours_Å": ["O–O 1.19 → 1.19 (2.96 in the perfect crystal)", "O–O 2.76 → 2.78 (2.81 in the perfect crystal)", "O–O 2.80 → 2.83 (2.81 in the perfect crystal)", "O–O 2.96 → 3.06 (2.83 in the perfect crystal)", "O–O 3.04 → 3.06 (2.83 in the perfect crystal)", "O–O 3.06 → 3.09 (2.81 in the perfect crystal)"], "columns": "atom | place at x = 0, in Å from the defect's middle | move to x = 1, in Å | moments at x = 0 and 1, in μB | Bader charges likewise", "nearest_atoms": ["Zn1 | 1.53 -0.01 -1.38 | -0.01 -0.01 -0.01 | 0.01 0.01 | 1.36 1.36", "O1 | -0.32 0.44 1.00 | -0.03 -0.01 0.01 | 0.96 0.96 | -0.02 -0.01", "O2 | -0.26 -0.47 1.77 | -0.01 0.00 0.02 | 0.91 0.91 | -0.07 -0.07", "O3 | 2.74 -0.98 -2.62 | 0.00 0.00 0.00 | 0.00 0.00 | -1.31 -1.31", "O4 | 0.37 1.39 -2.38 | 0.01 0.02 0.00 | 0.00 0.00 | -1.30 -1.30", "O5 | 2.59 1.37 -0.17 | -0.01 0.00 0.00 | 0.01 0.01 | -1.29 -1.30", "O6 | -0.02 -1.34 -2.10 | 0.02 0.02 -0.02 | 0.00 0.00 | -1.30 -1.30", "O7 | 2.31 -1.40 0.16 | 0.00 0.00 0.00 | 0.00 0.00 | -1.29 -1.30", "O8 | -2.68 1.50 0.07 | -0.01 0.08 -0.01 | 0.06 0.02 | -1.26 -1.28", "O9 | -2.70 -1.53 2.65 | -0.03 -0.02 0.05 | 0.03 0.02 | -1.27 -1.28", "O10 | -2.40 1.46 3.12 | -0.01 0.01 0.01 | 0.00 0.00 | -1.28 -1.29", "O11 | -2.41 -1.41 -0.42 | 0.00 -0.04 0.06 | 0.84 0.00 | -0.76 -1.29", "In1 | -3.71 -2.49 1.11 | 0.08 0.03 -0.07 | 0.01 0.00 | 1.98 1.98", "In2 | -3.77 0.14 -1.13 | 0.12 -0.10 0.04 | 0.01 0.00 | 1.98 1.98", "In3 | -1.09 -2.94 -1.23 | -0.09 0.08 0.03 | 0.01 0.00 | 1.97 1.97", "O12 | 0.42 -3.71 0.15 | -0.02 0.01 0.00 | 0.00 0.00 | -1.30 -1.31", "O13 | -2.35 -4.03 0.25 | -0.01 -0.11 0.00 | 0.02 0.00 | -1.30 -1.31", "O14 | -4.66 3.64 0.19 | -0.02 0.02 0.00 | 0.00 0.00 | -1.31 -1.31", "O15 | -4.70 -3.65 2.59 | 0.03 0.01 -0.03 | 0.00 0.00 | -1.31 -1.31", "O16 | -5.17 1.39 -2.15 | 0.05 -0.03 0.04 | 0.00 0.00 | -1.31 -1.31"]}, "curves_in_HSE06": {"columns": "x | Q in u½Å | the cell's energy in eV above its own minimum, of Zn_In–v_In(+1) | of Zn_In–v_In(0). Brackets mark a point that the curve leaves out, as one charge's electrons are changing their state there or before it, and a dash one that wasn't obtained.", "points": ["-1.94 | -5.64 | 2.591 | –", "-1.41 | -4.10 | 1.392 | –", "-0.92 | -2.66 | 0.595 | (2.670)", "-0.45 | -1.30 | 0.143 | 1.716", "0.00 | 0.00 | 0.000 | 0.859", "0.25 | 0.73 | 0.044 | 0.495", "0.50 | 1.45 | 0.172 | 0.226", "0.75 | 2.18 | 0.360 | 0.058", "1.00 | 2.90 | (0.541) | 0.000", "1.39 | 4.04 | (0.780) | 0.151", "1.77 | 5.15 | – | 0.616", "2.15 | 6.24 | – | 1.417", "2.53 | 7.34 | – | 2.621"]}, "host_crystal": {"primitive_cell_Å": ["5.0785 5.0785 5.0785", "5.0785 -5.0785 -5.0785", "-5.0785 5.0785 -5.0785"], "supercell_matrix": [[-1, 1, 0], [-1, -1, -2], [-1, -2, -1]], "nearest_image_Å": 14.4, "means_over_directions_in_r²SCAN": {"optical_permittivity": 4.31, "static_permittivity": 10.5, "mean_longitudinal_optical_phonon_meV": 70}, "masses_of_one_band_and_valley_in_HSE06": {"electron": {"density_of_states": 0.22, "harmonic_mean": 0.22}, "hole": {"density_of_states": 5.0, "harmonic_mean": 4.4}}}, "notes_on_the_results": {"notes_with_values_in_HSE06_unless_they_name_another_method": ["The search for starts, in HSE06 or r²SCAN, met a state well under its own lowest Zn_In–v_In(+1), at this charge or another, in which the host had rearranged further or another defect had formed. That state wasn't taken as a start.", "In the search for starts Zn_In–v_In(+1) had another spin within 0.1 eV, so its spin is undecided.", "In HSE06 and DD-r²SCAN the carrier changes its orbital on the defect between the minima. The curves keep to one orbital, so barriers beyond that change are less sure.", "In r²SCAN an atom ended over 0.25 Å from its start, so the values are for another structure than HSE06's."]}, "run_times": ["HSE06 relaxation and search for lower electronic states in our DFT code, 3 runs (159 atoms): 28 to 43 s each on one H100.", "HSE06 in our DFT code: both charges' relaxations, the points of both curves, and the searches for lower electronic states (159 atoms): 261 s on one H100.", "HSE06 relaxation of the perfect supercell, and band edges in the primitive cell, in our DFT code (160 atoms): 18 s on one H200.", "HSE06 electron–phonon couplings with the band edges in our DFT code (159 atoms): 299 s on one H100.", "DD-r²SCAN in our DFT code: both charges' relaxations, the points of both curves, and the searches for lower electronic states (159 atoms): 365 s on one H100.", "DD-r²SCAN relaxation of the perfect supercell, and band edges in the primitive cell, in our DFT code (160 atoms): 17 s on one H100.", "HISS in our DFT code: both charges' relaxations, the points of both curves, and the searches for lower electronic states (159 atoms): 433 s on one H100.", "HISS relaxation of the perfect supercell, and band edges in the primitive cell, in our DFT code (160 atoms): 38 s on one H200.", "r²SCAN in our DFT code: both charges' relaxations, the points of both curves, and the searches for lower electronic states (159 atoms): 1,681 s on 32 vCPUs (AMD EPYC 9755).", "r²SCAN relaxation of the perfect supercell, and band edges in the primitive cell, in our DFT code (160 atoms): 28 s on 32 vCPUs (AMD EPYC)."]}